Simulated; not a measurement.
{"formula": "KNaTiBr6", "space_group": "P312", "property": "electric field gradients and quadrupole couplings", "method": {"name": "r²SCAN+rVV10", "program": "dft", "known_error": "In our tests on 74 crystals, 83 quadrupole couplings of various elements lay typically 10% from the measured ones, and within 25% four times in five, though small ones can be far off."}, "notes": ["The gradients are for atoms at rest. Vzz is the tensor's principal value of largest size. A coupling is the size of eQVzz/h, for the isotope's tabulated quadrupole moment Q (Stone, IAEA, INDC(NDS)-0833, 2021).", "The remaining notes are on the crystal's structure and ground state.", "The gap of a halide in r²SCAN+rVV10 is typically 25 to 35% too narrow, by our tests."], "values": {"sites": {"K": {"Vzz_1e21_V_per_m2": -0.2, "asymmetry": 0.0, "isotope": "39K", "quadrupole_coupling_size_MHz": 0.293, "highest_NQR_line_MHz": 0.147}, "Na": {"Vzz_1e21_V_per_m2": 0.24, "asymmetry": 0.0, "isotope": "23Na", "quadrupole_coupling_size_MHz": 0.607, "highest_NQR_line_MHz": 0.304}, "Ti": {"Vzz_1e21_V_per_m2": -0.32, "asymmetry": 0.0, "isotope": "49Ti", "quadrupole_coupling_size_MHz": 1.89, "highest_NQR_line_MHz": 0.406}, "Br": {"Vzz_1e21_V_per_m2": 20.7, "asymmetry": 0.09, "Vzz_axis": "towards a neighbouring Ti", "isotope": "79Br", "quadrupole_coupling_size_MHz": 155, "highest_NQR_line_MHz": 77.4}}}, "structure": {"cell": {"a": 7.142, "c": 6.602}, "sites": [["K", "1a", 0, 0, 0], ["Na", "1d", "1/3", "2/3", 0.5], ["Ti", "1f", "2/3", "1/3", 0.5], ["Br", "6l", 0.3889, 0.0398, 0.7229]], "relaxed_in": "r²SCAN+rVV10", "starting_structure": "a calculated one from the Alexandria database"}, "ground_state": {"method": "r²SCAN+rVV10", "program": "dft", "energy_above_hull_meV_per_atom": 50, "magnetic_order": "none"}, "notes_on_the_results": {"notes": ["Among the atoms of Br, Vzz lies along 6 different directions.", "By Löwdin's projections, Br's p orbital along the axis of Vzz holds 1.70 electrons, and the two across it 1.88 each on average. These counts move charge from anions to cations, so they compare only between sites with like neighbours, and to about 0.03 electron. In our tests an imbalance of under 0.2 electron followed the gradient poorly."]}, "run_times": {"this_property": ["r²SCAN+rVV10 single point with electric field gradients (9 atoms, 150 k-points): 26 s on 4 vCPUs (Intel Xeon).", "r²SCAN+rVV10 single point (9 atoms, 150 k-points): 24 s on 4 vCPUs (Intel Xeon).", "Together these used 3.3 vCPU-minutes."]}}